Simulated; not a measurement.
{"formula": "Gd2Zr2O7", "space_group": "P2_1/c", "property": "refractive index and optical absorption", "method": {"name": "r²SCAN by independent particles, moved to HSE06's gap, without excitons, local fields, phonons or spin–orbit coupling", "program": "dft", "known_error": "We have no test on magnets, and in our tests on 54 other crystals with direct gaps over 1.2 eV, it missed the refractive index measured below the gap by 3% on average."}, "notes": ["In a magnet one shift for all transitions is crude, and those within an ion's own shell, which colour many such crystals, are missing. r²SCAN misplaces the f levels of Gd, so the transitions from or to them are unreliable.", "Coordinates of k are in the reciprocal axes of the conventional cell.", "The remaining notes are on the crystal's structure and ground state.", "The gap in r²SCAN is typically 20 to 30% too narrow, by our tests.", "r²SCAN can choose the wrong magnetic order, or give one to a crystal that really has none."], "caution": "The crystal's structure or ground state is in some doubt; see the notes after the results.", "values": {"refractive_index_at_long_wavelengths": 2.03, "electronic_permittivity": 4.12, "refractive_index_at_589_nm": 2.07, "refractive_index_at_589_nm_by_polarisation": {"along b": 2.05, "at 25° from c": 2.07, "at 40° from a": 2.08}, "birefringence_at_long_wavelengths": 0.032, "birefringence_at_589_nm": 0.034, "abbe_number": 40, "onset_of_direct_absorption_at_1_per_μm_eV": 5.56, "onset_above_band_gap_eV": 0.08, "onset_of_direct_absorption_at_10_per_μm_eV": 5.95, "direct_absorption_at_589_nm_per_μm": 0, "efficiency_of_an_ideal_solar_cell_0.5_μm_thick_by_direct_absorption_percent": 0.0}, "structure": {"cell": {"a": 7.233, "b": 6.78, "c": 12.784, "beta": 105.23}, "sites": [["Gd", "4e", 0.0299, 0.0926, 0.3591], ["Gd", "4e", 0.1795, 0.1379, 0.1111], ["Zr", "4e", 0.3071, 0.5889, 0.3884], ["Zr", "4e", 0.4414, 0.6083, 0.1066], ["O", "4e", 0.0655, 0.7366, 0.8287], ["O", "4e", 0.0873, 0.0853, 0.9212], ["O", "4e", 0.1812, 0.052, 0.5425], ["O", "4e", 0.2975, 0.1403, 0.2951], ["O", "4e", 0.3106, 0.596, 0.232], ["O", "4e", 0.4088, 0.5797, 0.5759], ["O", "4e", 0.453, 0.6592, 0.9394]], "relaxed_in": "r²SCAN", "starting_structure": "a calculated one from the Alexandria database"}, "ground_state": {"method": "r²SCAN", "program": "dft", "energy_above_hull_meV_per_atom": 98, "magnetic_order": "ferrimagnetic", "kind_of_order_is_decided_in_this_method": false}, "notes_on_the_results": {"notes": ["Every transition is moved up by 1.16 eV, which makes the least direct gap 5.52 eV, as in HSE06. The band gap in HSE06 is 5.48 eV, and without phonons nothing is absorbed between the two.", "The transition across r²SCAN's least direct gap, at a point near k = (0.35, 0.24, −0.17), is weak: its Kane energy 2|p|²/m is 0.03 eV, as a mean over polarisations. The first transition at that point whose mean Kane energy is 1 eV or more lies 0.77 eV higher.", "The polarisations' onsets lie close together: their spread, from where one reaches 1 per μm to where all do, is 0.05 eV.", "Up to 13 eV, the mean ε₂, smoothed by 0.1 eV, has a peak of 5.8 at 10.0 eV.", "The onsets share the error of HSE06's gap. In our tests on crystals other than halides to which it gave 4 to 6 eV, HSE06 missed 14 measured band gaps by 0.4 eV on average, nearly always too narrow, and 28 edges of absorption by as much, either way.", "The remaining notes are on the crystal's structure and ground state.", "Another structure of this formula, one from the Materials Project in space group Fd-3m, lies 79 meV per atom below the crystal.", "The magnetic order is undecided, since the lowest states are too close to rank with confidence. Its opposed Gd moments are equal, as in an antiferromagnet, and it counts as ferrimagnetic only because no symmetry relates their sites."]}, "run_times": {"this_property": ["HSE06 single point with band energies (44 atoms, 12 k-points, bands at 9 k-points, spin-polarised): 56 s on 32 vCPUs (AMD EPYC).", "r²SCAN single point with independent-particle optics (44 atoms, 72 k-points, 36-point k-mesh for the optics, 470 bands, k·p interpolation between the k-points, spin-polarised): 5.5 min on 16 vCPUs (Intel Xeon).", "r²SCAN single point with independent-particle optics (44 atoms, 72 k-points, 1 k-point for the optics, 211 empty bands, spin-polarised): 5.5 min on 16 vCPUs (Intel Xeon).", "Together these used 3.4 vCPU-hours."]}}